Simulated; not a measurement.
{"film": "amorphous Ga–Zn oxide (Ga:Zn = 1:1)", "defect": "two H in an oxygen vacancy", "method": "Plane-wave PAW DFT in VASP 6.6.1, with the potentials In_d, Ga_d_GW, Zn, O and H, at 450 eV, in a periodic amorphous cell of about 72 metal atoms, made self-consistent at the one k-point (¼, ¼, ¼). Each run begins with a rough one in PBEsol, which in a charged cell gives a BRMIX warning, as it starts from neutral atoms. Every run is a single point at a structure that r²SCAN relaxed in our DFT code, in a cell that a learned potential had quenched. A defect's structure is a minimum from a search about one site. It needn't be the lowest there, nor its charge the stable one. The cell has one defect for about 100 O, and a uniform background cancels any charge. Its O are matched to the perfect film's by the least movement, which also names any vacant site, and a distance from the defect is from the nearest of that site and its H. r²SCAN and LAK are meta-GGAs, and HSE06 is a screened hybrid. A shift is a core electron's binding energy, as XPS sees it, less its element's mean in the perfect cell. An initial-state shift has no hole, and is that of the depth of r²SCAN's 1s level, for the metals too. A shift with the hole comes from the cost in total energy of taking an electron from one atom's O 1s, In 3d, Ga 2p or Zn 2p shell and out of the cell, while the valence electrons relax, without spin, and the atoms and the other core electrons are held. That cost less the 1s level's depth is set against its mean over eight O, or two atoms of that metal, drawn at random from the perfect cell, and the difference is added to the initial-state shift. A defect's cell is aligned with the perfect one on the levels of the half of the atoms that lie furthest from the defect. The atoms described are any hydroxyl's O, the nearest metal to any H on metal and, where electrons are trapped, the nearby metal or pair of metals whose spheres gain most s electrons in r²SCAN. Beside an H, those must also match the metals that hold the electrons in our DFT code. If that leaves no O or no metal, the most changed one is added, which is that within 4 Å whose 1s level the defect moves most, up or down. In, Ga and Zn count as bonded to O within 2.65, 2.35 and 2.5 Å, and to H within 2.45, 2.2 and 2.25, and H to O within 1.3.", "film's_making": "The film is modelled by 8 cubic, periodic and stoichiometric cells of 162 atoms, with no surface and no hydrogen of their own. A learned potential cooled each from a melt, at 10 K/ps from 1,900 to 700 K, at no pressure. r²SCAN relaxed the cells to zero pressure, though a cube keeps a shear stress of about 1 GPa, and aged them: it put a vacancy (neutral, and +2) or a proton at each O, or a hydride beside each metal atom, relaxed, undid that and relaxed again, and kept any form that was over 0.04 eV lower with no O–O or metal–metal bond. A wider search can still find lower ones. A sputtered or ALD film isn't made so, and its structure may differ.", "known_errors": "An initial-state shift can have the wrong sign beside a defect: in our first 450 or so defects, r²SCAN's hole added 0.4 to 1.0 eV at a hydroxyl, and took 0.3 to 1.0 eV from a metal with trapped electrons, 0.2 ± 0.1 from a hydride's metal and 0.1 ± 0.2 from an O beside a vacancy. Beside a charged defect that was alone, with no free carriers, the shifts would be roughly 0.2 eV higher for each positive charge and lower for each negative one, which can be 100% of them, and that isn't added. The few drawn atoms leave the zero of the shifts with a hole unsure by about 0.04 eV, or 8% of a shift of 0.5 eV. In five defects' cells, a cutoff of 600 eV or four k-points moved r²SCAN's shifts by at most 0.01 eV, or 2% of their mean size. Between gases, such shifts were within about 5% of those of PySCF with all electrons, though each metal had only two or three gases. No larger cell was tried, and no second code has repeated a film.", "lab_check": "Against hydroxyls' measured O 1s shifts in eight crystalline hydroxides and oxyhydroxides, r²SCAN's were 14% (0.16 eV) off on average, mostly too small, which passes our bar of 25%. LAK's and HSE06's were 12% off. In amorphous InGaZnO₄, ZnGa₂O₄ and ZnAl₂O₄, seven separations of O 1s from a metal's line, less the same in that metal's own oxide, were 92% (0.23 eV) off in r²SCAN, which misses that bar, though the sources themselves scatter by 0.1 to 0.3 eV. The shifts of metal–metal bonds in GaSe and InSe had the right sign and were 33% too small, but are too few for a test. No shift at a vacancy or a hydride was checked.", "series": "XPS shifts: pairs of H in oxygen vacancies in amorphous Ga–Zn oxide (Ga:Zn = 1:1)", "cell": {"name": "cell 2, site 115", "atoms_with_no_defect": "Ga36 Zn36 O90", "side_Å": 12.53, "film's_density_g/cm³": 5.17}, "charge": "+2", "hydrogen_is": "one H on metal and a hydroxyl", "metals_about_the_vacant_site_in_the_perfect_film": "Ga2Zn", "atoms_within_4_Å_of_the_defect_or_described_below,_by_their_numbers_in_this_cell,_xyz_in_Å": "the vacant site: 0.09 0.30 -0.81; H 161: 0.00 0.00 0.00; H 162: 0.27 -2.94 -0.13; O 149: -0.54 -2.84 0.41; Zn 49: -1.24 -1.02 0.28; Ga 17: 1.48 0.68 0.18; O 145: 1.85 -2.65 -1.10; O 152: 1.75 1.01 -1.55; Ga 32: 0.51 0.56 -2.88; O 103: -1.23 0.10 -2.95; Ga 30: 2.69 -2.37 0.50; Zn 48: -2.11 -3.55 -1.04; O 119: -1.94 -0.04 1.83; Zn 44: -1.31 -4.14 1.69; O 90: 1.15 2.14 1.23; O 141: 2.14 -3.41 1.88; Zn 41: -0.56 1.77 2.11; O 121: 2.60 -0.55 1.00; O 86: -1.22 -3.38 -2.66; Zn 55: 2.23 -4.58 -1.78; O 156: -2.59 -1.57 -0.97; O 87: 1.32 -0.98 -3.46; O 75: -0.19 -5.59 2.07; O 97: 0.81 2.13 -3.72; Zn 43: -1.96 -1.65 -2.94; O 76: -2.96 -4.30 0.50; Zn 60: 0.97 -2.67 3.37; Ga 26: 2.67 -1.76 -2.53; Zn 52: 2.32 2.73 -2.37; O 146: 0.08 -1.04 3.54; Zn 40: -2.48 1.54 -3.17; Zn 47: 1.73 -5.76 1.87; O 123: -2.30 2.55 1.73; Ga 1: -3.38 1.12 1.49; O 114: 3.35 -5.28 -0.39; O 151: 1.08 -5.39 -3.09; Ga 5: -1.72 -1.10 3.41", "atoms": [{"line": "O 1s of atom 149", "is": "a hydroxyl's O", "neighbours_(and_how_many_O_each_metal_has)": "Zn at 1.95 Å (3 O), Zn at 1.98 Å (4 O), Zn at 2.26 Å (5 O); H at 0.975 Å", "from_the_defect_Å": 0.98, "in_the_perfect_film": "Ga at 1.87 Å (4 O), Zn at 1.97 Å (4 O), Zn at 1.98 Å (4 O), Zn at 2.33 Å (4 O)", "moved_from_there_Å": 0.41, "initial-state_shift_in_r²SCAN_eV": 0.62, "of_which_the_change_from_the_perfect_film_eV": 0.43, "shift_with_the_hole_eV": {"r²SCAN": 1.26, "LAK": 1.36, "HSE06": 1.28}}, {"line": "Zn 2p of atom 49", "is": "the nearest metal to an H on metal", "neighbours": "O at 1.92, 1.95 and 1.96 Å; H at 1.63 Å; nearest metal Zn at 2.99 Å", "from_the_defect_Å": 1.63, "in_the_perfect_film": "O at 1.93, 1.94, 1.97 and 1.98 Å; nearest metal Zn at 2.92 Å", "moved_from_there_Å": 0.26, "initial-state_shift_in_r²SCAN_eV": 0.83, "of_which_the_change_from_the_perfect_film_eV": 0.74, "shift_with_the_hole_eV": {"r²SCAN": 0.55, "LAK": 0.5, "HSE06": 0.6}}], "other_atoms_within_4_Å": {"columns": "the atom (and its neighbours), its distance from the defect in Å, its initial-state shift in r²SCAN, and the change in that from the perfect film, in eV", "rows": ["Ga 17 (3 O and 1 H, was 4 O) 1.64 0.53 0.60", "O 145 (Ga2Zn) 1.88 0.42 0.35", "O 152 (Ga2Zn, was GaZn2) 1.95 0.05 0.83", "Ga 32 (4 O) 2.12 -0.38 -0.17", "O 103 (GaZn2) 2.52 -0.20 0.08", "Ga 30 (4 O) 2.57 0.35 0.17", "Zn 48 (5 O, was 4 O) 2.62 0.09 -0.27", "O 119 (Ga2Zn2) 2.66 0.70 -0.12", "Zn 44 (4 O) 2.68 0.34 -0.07", "O 90 (Ga2Zn) 2.72 0.52 -0.03", "O 141 (GaZn3) 2.78 0.44 0.16", "Zn 41 (4 O) 2.81 0.52 -0.03", "O 121 (Ga3) 2.84 1.00 0.13", "O 86 (Zn3) 2.97 -0.73 -0.12", "Zn 55 (4 O) 3.05 0.57 0.09", "O 156 (GaZn3) 3.18 0.03 -0.03", "O 87 (Ga3) 3.19 0.22 -0.04", "O 75 (GaZn2) 3.47 -0.31 0.10", "O 97 (Ga2Zn) 3.51 -0.63 -0.36", "Zn 43 (4 O) 3.54 -0.09 0.10", "O 76 (GaZn3) 3.55 0.35 -0.09", "Zn 60 (4 O) 3.57 0.32 0.04", "Ga 26 (4 O) 3.60 0.26 0.16", "Zn 52 (4 O) 3.64 -0.22 0.12", "O 146 (GaZn2) 3.69 -0.28 0.01", "Zn 40 (4 O) 3.70 -0.02 -0.15", "Zn 47 (4 O) 3.75 0.22 0.36", "O 123 (Ga2Zn) 3.85 0.19 0.03", "Ga 1 (4 O) 3.86 0.26 -0.09", "O 114 (GaZn2) 3.88 0.05 0.12", "O 151 (Zn4) 3.93 0.18 -0.02", "Ga 5 (4 O) 3.97 0.05 -0.04"]}, "initial-state_shifts_in_r²SCAN_of_the_cell's_88_O_other_than_a_hydroxyl's": {"mean_change_from_the_perfect_film_of_the_17_within_4_Å_eV": 0.06, "greatest_eV": {"here": 1.0, "at_the_same_sites_in_the_perfect_film": 0.87}, "number_over_+0.8_eV": {"here": 2, "at_the_same_sites_in_the_perfect_film": 2}}, "rough_addition_to_the_shifts_beside_the_defect_if_it_were_alone,_with_no_background_or_free_carriers,_as_a_point_charge_in_the_film's_calculated_static_permittivity_eV": 0.5, "mean_seconds_for_one_hole_on_16_vCPUs,_with_the_last_two_starting_from_r²SCAN's_orbitals": {"the start in PBEsol": 205, "r²SCAN": 249, "LAK": 261, "HSE06": 2376}, "run_times": ["r²SCAN ground state, with core levels and field gradients, in VASP, 2 runs (162 to 163 atoms): 400 to 436 s each on 16 vCPUs (AMD EPYC, Intel Xeon).", "single points with a core hole in r²SCAN, then LAK, then HSE06, in VASP, 2 runs (163 atoms): 2,759 to 3,428 s each on 16 vCPUs (AMD EPYC).", "LAK ground state, with core levels and field gradients, in VASP (163 atoms): 538 s on 16 vCPUs (Intel Xeon).", "HSE06 ground state, with core levels and field gradients, in VASP (163 atoms): 2,936 s on 16 vCPUs (AMD EPYC)."]}